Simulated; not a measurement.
{"formula": "Ba2Pd3ZnGe4", "space_group": "P-4m2", "property": "optical response and colour of a metal", "method": {"name": "r²SCAN", "program": "dft", "known_error": "In our tests on 21 metals, its reflectance near 633 nm missed the measured one by 4 percentage points in the median, but by 19 to 28 in copper, TiN and AuAl₂, and in an earlier test by 38 in VN."}, "notes": ["The spectrum is that of independent particles, without local fields or spin–orbit coupling. The free electrons' damping isn't calculated, but taken as 0.1 eV. The transitions between bands are smeared by 0.1 eV, and their lifetimes, which would smooth peaks and dips, are left out.", "A reflectance is a flat surface's at normal incidence, and the colour is that of its mirror reflection in daylight. They and ε are means over polarisations. The film is free-standing and has that mean ε, and the sunlight is AM1.5G. The sphere is far smaller than the wavelength, and a value for a range is a mean over photon energy.", "The lowest plasmon is taken as the first energy at which ε₁ rises through zero with an ε₂ under 2, or under 5 if that zero is sharp. The strongest peak of energy loss can lie far higher. Over 8 eV ε₁ often grazes zero, so the plasmon can be many eV wide, and another zero could have counted. Its energy hasn't been tested against measurement."], "values": {"unscreened_plasma_energy_of_free_electrons_eV": 4.47, "least_unscreened_plasma_energy_over_polarisations_eV": 3.15, "polarisation_of_plasmon_and_onset": "across c", "lowest_plasmon_eV": 12.19, "interband_onset_eV": null, "reflectance_percent": {"450 nm": 41, "550 nm": 57, "633 nm": 58, "650 nm": 59}, "permittivity_at_633_nm": {"ε1": -6.3, "ε2": 12}, "interband_ε2": {"0.5 eV": 65, "0.75 eV": 42, "1 eV": 26, "1.25 eV": 19, "1.5 eV": 20, "2 eV": 12, "3 eV": 6.3, "5 eV": 6.8}, "plasmonic_quality_−ε1/ε2_at_633_nm": 0.51, "colour_CIELAB": {"L*": 80, "a*": -3, "b*": 14, "C*": 15}, "sunlight_absorbed_by_an_opaque_piece_percent": 39, "daylight_through_a_10_nm_film_percent": 38, "width_of_hyperbolic_range_eV": 0.0, "absorption_of_a_small_sphere_in_water_um2_per_um3": {"400 to 700 nm": 28, "700 to 1350 nm": 6.2}, "mean_interband_ε2_from_800_to_2500_nm": 32}, "structure": {"cell": {"a": 4.499, "c": 10.459}, "sites": [["Ba", "2g", 0, 0.5, 0.2507], ["Pd", "1a", 0, 0, 0], ["Pd", "2g", 0, 0.5, 0.6198], ["Zn", "1b", 0.5, 0.5, 0], ["Ge", "1c", 0.5, 0.5, 0.5], ["Ge", "1d", 0, 0, 0.5], ["Ge", "2g", 0, 0.5, 0.8739]], "relaxed_in": "r²SCAN", "starting_structure": "a calculated one from the Alexandria database"}, "ground_state": {"method": "r²SCAN", "program": "dft", "energy_above_hull_meV_per_atom": 61, "magnetic_order": "none"}, "notes_on_the_results": {"notes": ["The free electrons' plasma energy is 4.47 eV (5.0 across c and 3.2 along c). The plasmon is given for light polarised across c, where the crystal conducts best. That polarisation's ε₁ first rises through zero at 3.35 eV, but with an ε₂ of 6.2 that is too damped to count as a plasmon. The lowest zero that is sharp, or has little loss, is the plasmon at 12.19 eV.", "Up to 8 eV, the mean ε₂ of the transitions between bands has a local peak of 8.1 at 4.0 eV. For light polarised across c, the ε₂ of the transitions between bands is already over 1 at 0.3 eV, the lowest energy that is looked at, so no onset is given. A clear window, in which it stays under 1 just above the plasmon, is looked for only where the plasmon lies under 5 eV.", "At 633 nm, by axis, ε is −4.0 + 12i across c and −11 + 12i along c. Depending on the polarisation, it reflects 53% across c and 68% along c, a contrast of 14 points by the unrounded values.", "The absorption of a small sphere of it in water has no strong, clear peak between 0.5 and 5 eV, but rises to 65 μm² per μm³ by 5 eV. The sphere's plasmon needs ε₁ near −3.5 and a small ε₂.", "From 2.70 eV to 3.35 eV, ε₁ is negative for one polarisation and positive for another, and that is the widest of several such stretches. But to count as hyperbolic it has to be larger in size than ε₂ in both, and no such range is 0.05 eV wide. Within that stretch it comes nearest at 2.87 eV, where ε is −3.0 + 8.0i across c and 1.8 + 4.6i along c."]}, "run_times": {"this_property": ["r²SCAN single point with independent-particle optics (10 atoms, 294 k-points, 147-point k-mesh for the optics, 160 bands, k·p interpolation between the k-points): 2.4 min on 4 vCPUs (Intel Xeon)."]}}